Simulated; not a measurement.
{"title": "F₂ breaking the Si–C back bond of (*C)₃SiH, on 4H-SiC(0001), with one H on each top Si atom", "sort": "cleavage of a back bond", "process": "chemical etching, by neutral molecules or atoms in a vacuum, with no ions, light or solvent", "equation": "(*C)₃SiH + F₂(g) → (*C)₂SiHF + *CF", "notation": "A star marks an atom that is bound to the rest of the solid, a dot a dangling bond, and (g) one molecule or atom in the gas.", "surface": "4H-SiC(0001), with one H on each top Si atom.", "molecules": ["F₂, fluorine"], "series": [{"series": "A molecule breaks one of a surface atom's bonds (the proton's relay: none; the surface: 4H-SiC(0001), with one H on each top Si atom; the site: 1; the bond: to *C (a back bond); the atom's end groups: H; the atom's bonds to the solid: 3)", "what_changes": "the etchant", "here": "F₂"}, {"series": "A molecule breaks one of a surface atom's bonds (the etchant: F₂; the proton's relay: none; the atom's end groups: H; the atom's bonds to the solid: 3; the kind of bond: one to the solid)", "what_changes": "the surface and its site, and where an atom has unlike bonds the one that breaks", "here": "4H-SiC(0001), with one H on each top Si atom; site 1; (*C)₃SiH; bond to *C (a back bond)"}], "method": {"slab": "The slab was cut from the bulk crystal, with 4 bilayers and an H-capped back. The lowest bilayer and its H are held. For this record DFT relaxed all but the 36 held atoms of the slab's 120 (Si₄₈C₄₈H₂₄), in a periodic cell of 10.65 by 10.65 Å at 120° (0.98 nm²) that is 25 Å high. The cell's sides and the held atoms' places were set beforehand, with our DFT code, another plane-wave PAW code.", "dft": "Plane-wave PAW DFT in VASP 6.6.1, with a cutoff of 500 eV, the Γ point alone, Gaussian smearing of 0.01 eV and a dipole correction. Each gas is one molecule in a box, at the same cutoff. The PAW datasets are VASP's C_GW_new, F_GW_new, H_GW and Si, whose projectors are applied in real space on slabs. Structures were converged on r²SCAN+rVV10's own forces, to 0.03 eV/Å unless a doubt says otherwise, by our optimiser, in which a learned potential only chooses the next point. Each energy is then a single point from a fresh start, with its total moment held at a whole number. Where a closed shell on a slab had orbitals that polarise easily, or a narrow gap, a start with opposed moments was tried too, and a triplet if that won, if the gap was narrow or, in r²SCAN+rVV10, if one atom had filled and empty levels close together. A molecule with a small gap was tried at other total moments. Other methods began from r²SCAN+rVV10's moments, and on a slab kept an open shell's total. The lowest state is given, and that search can miss a lower one. The values in HSE06-D3(BJ), rev-vdW-DF2 and RPBE are such single points on r²SCAN+rVV10's structures, and not those methods' own minima or saddles. RPBE has no dispersion term, so can put a state that dispersion binds, as it does a large adsorbed molecule, far too high. Short launches in RPBE start each run, seed its spins, and print the charges of r²SCAN+rVV10's orbitals, which they then hold still. Their energies and forces, of which VASP can warn, aren't used. HSE06's exact exchange is on VASP's coarser grid (PRECFOCK = Fast), which by an estimate puts about 1% of such cases off by 0.02 to 0.05 eV, or over 10% of a small value.", "search": "Paths were searched with the potential PET-MAD (PET-MAD-S 1.6, learned from r²SCAN without spin), with D3(BJ) added. From 3 choices of reacting atoms it relaxed 80 poses with the bonds half made, tried to climb from 16 of them to saddles, and drove the bonds from 26 other starts, and found 0 paths. A path, or another reaction altogether, may exist. Beside those counts, a second search from 38 new starts, with another learned potential, offered DFT no further path. Paths that begin after some other reaction were refused. That was so for 9 of the first search's tries, so another reaction may come first. Products with no other broken bond were also sought from every side of the bond. A further try sought open lines along which to lead the etchant to the bond, but none looked promising in PET-MAD, so DFT followed none.", "zero_point_terms": "They are harmonic, from the vibrations of 12 atoms at and around the reacting bonds, with all the others held. DFT's are from central differences of 0.03 Å, which soften the turning of an X–H, so that a free H₂'s or HF's reads up to about 200i cm⁻¹. "}, "known_errors": ["Where 17 saddles from the same search were set against experiments, mostly for small molecules on silicon and metals, r²SCAN+rVV10's energy from the gas was off by 0.38 eV on average (70% of their mean size), and too low in 16. Against seven measured activation energies of eliminations from silanes, halodisilanes and germanes in the gas, r²SCAN+rVV10 with zero-point terms was off by 0.18 eV on average (8%), and missed our mark on the changes between like reactions (0.28 eV off, or about 100% of their mean size). On those molecules ωB97M-V (7%) and CCSD(T) (5%) met our marks. The highest step of one atom's removal didn't predict the measured activation energies of eight whole etches of Si and SiO₂, and missed our mark. Three of those, all by halogens or their atoms, had a stage for which no path to a stable product was found, and the other five were off by 0.8 eV on average (about 80%). These checks, and any counts of repeated searches, are from calculations in our DFT code, another code. The quickest 26 of 28 steps that were searched afresh in both codes had the same sort of outcome, though in one a search found only a part of the path. Their r²SCAN+rVV10 barriers and other energies differed by a mean 0.018 eV (under 2%), and by at most 0.05 eV but for two reaction energies (0.13 and 0.28 eV), whose searches probably found different products. The other 2 weren't compared.", "In a random 44 steps with a whole barrier, a harder search from another seed moved that by a mean 0.04 eV (3%), and lowered no highest saddle by over 0.05 eV, but in two it found only a barrier 0.3 or 0.5 eV (5 or 48%) higher. Of eight with a partial or stray path, it lowered one by 1.05 eV (75% of those barriers' mean). Of 11 with no barrier, it gave a saddle in one. ", "Energies are electronic ones, extrapolated to no smearing, with no zero-point, thermal or entropy terms and no spin–orbit coupling. They hold for this slab and coverage, and the slab's size wasn't varied for this case."], "doubts": ["In this step both of the molecule's halves form new bonds. A step in which one atom is taken and the rest escapes as a radical wasn't searched, and may be easier.", "Some of these results are doubtful; see the notes after them."], "reacting_bonds": {"mechanism_searched": "The reacting Si atom gains F, and the C atom from which it parts gains F.", "where_the_product's_search_began": "directly", "bonds_to_form": ["Si85–F121", "C73–F122"], "bonds_to_break": ["F121–F122", "Si85–C73"]}, "outcome": "No path for this step was found, so the barrier is unknown. The search ended thus: “The search with the potential found no path.” The product is the lowest that a separate search with the potential found, relaxed by DFT.", "values": [{"quantity": "barrier", "definition": "No path was found.", "eV": null}, {"quantity": "reaction energy", "definition": "The energy of the surface after the step less that of the reactants apart. It's negative where the step releases energy.", "eV": {"r²SCAN+rVV10": -2.16, "HSE06-D3(BJ)": -1.98, "rev-vdW-DF2": -1.88, "RPBE": -0.99}, "agreement": "The slab's 3 methods with dispersion agree on the sign, and span 0.28 eV, or 13% of r²SCAN+rVV10's value. RPBE, without dispersion, has the same sign as r²SCAN+rVV10.", "zero_point_term_to_add_eV": {"r²SCAN+rVV10": 0.1}}], "states": {"about": "All of these are r²SCAN+rVV10's, unless a key names another method. An atom's number is its place in the cell, and a bonded neighbour is any atom within about 1.3 times the sum of the covalent radii, which at a saddle can be a mere contact. Energies count from the surface before the step, with any arriving gas far away. Stiff vibrations are the harmonic ones above 1300 cm⁻¹, of the atoms around the reacting bonds alone. A slab's gap and edges are those of the whole thin slab at its k-points, surface states and underside included, so they aren't the material's own. Where a molecule has no bound empty level, its LUMO is a state of its box. The dipole is the whole cell's, and is positive where its positive end is on top. Bader's charges are from VASP's smooth valence density, in basins that critic2 found, and in tests lay up to 0.23 e from those of our DFT code (about 6% of Si's, and 10% of H's). ", "in_order": [{"state": "the surface before the step", "is": "a minimum", "lengths_Å": {"Si85–C73": 1.88}, "stiff_vibrations_per_cm": [2173, 2174, 2184], "bonded_neighbours_Å": {"C73": "Si88 1.88, Si89 1.88, Si85 1.88, Si61 1.89", "Si85": "H109 1.49, C83 1.88, C82 1.88, C73 1.88"}, "bader_charges_e": {"C73": -2.76, "Si85": 2.73}, "gap_eV": {"r²SCAN+rVV10": 2.84, "HSE06-D3(BJ)": 3.44}, "band_edges_from_the_vacuum_eV": {"r²SCAN+rVV10": {"highest_filled": -6.14, "lowest_empty": -3.29}, "HSE06-D3(BJ)": {"highest_filled": -6.51, "lowest_empty": -3.07}}, "dipole_e_Å": -1.04}, {"state": "the arriving gas", "is": "a molecule of F₂", "lengths_Å": {"F121–F122": 1.4}, "bonded_neighbours_Å": {"F121": "F122 1.40", "F122": "F121 1.40"}, "bader_charges_e": {"F121": 0.0, "F122": 0.0}, "homo_lumo_gap_eV": {"r²SCAN+rVV10": 4.66, "HSE06-D3(BJ)": 7.13}}, {"state": "the surface after the step", "is": "a minimum", "energy_eV": -2.16, "lengths_Å": {"Si85–F121": 1.62, "C73–F122": 1.47, "F121–F122": 2.28, "Si85–C73": 3.14}, "stiff_vibrations_per_cm": [2171, 2210, 2222], "bonded_neighbours_Å": {"C73": "F122 1.47, Si89 1.85, Si88 1.87, Si61 1.90", "Si85": "H109 1.49, F121 1.62, F122 1.81, C83 1.88, C82 1.92", "F121": "Si85 1.62", "F122": "C73 1.47, Si85 1.81"}, "bader_charges_e": {"C73": -1.52, "Si85": 2.94, "F121": -0.85, "F122": -0.77, "sum over the atoms from the gas": -1.63}, "gap_eV": {"r²SCAN+rVV10": 2.78, "HSE06-D3(BJ)": 3.38}, "band_edges_from_the_vacuum_eV": {"r²SCAN+rVV10": {"highest_filled": -6.3, "lowest_empty": -3.52}, "HSE06-D3(BJ)": {"highest_filled": -6.7, "lowest_empty": -3.32}}, "dipole_e_Å": -1.13, "other_bonds_since_the_reactants": "Si85–F122 formed"}]}, "structures": {"about": "Positions in Å of the reacting groups and the atoms that hold them, with the vacuum along +z. The minima and saddles are r²SCAN+rVV10's. The slab is periodic in its plane, so two bonded atoms may be printed a cell apart.", "the surface before the step": "Si61 -0.89 4.61 12.77; C73 -0.89 4.61 14.66; C82 -3.55 3.08 14.66; C83 -3.55 6.15 14.66; Si85 -2.66 4.61 15.28; Si88 0.00 3.07 15.27; Si89 0.00 6.15 15.27; H109 -2.66 4.61 16.77", "the surface after the step": "Si61 -0.78 4.62 12.67; C73 -0.48 4.63 14.55; C82 -3.76 3.01 14.79; C83 -3.67 6.17 14.77; Si85 -3.37 4.61 15.78; Si88 0.14 3.02 15.27; Si89 0.05 6.23 15.31; H109 -4.53 4.61 16.71; F121 -2.29 4.74 16.99; F122 -1.89 4.28 14.80"}, "notes_on_the_results": {"doubts": ["It ends on a hexagonally stacked bilayer, which is one of this polytype's two sorts of terrace.", "In the surface after the step F122 bridges C73 and Si85, which the equation doesn't show."]}, "run_times": ["search for the step's paths with the learned potential PET-MAD and D3(BJ), 2 runs (122 atoms): 3,041 to 6,778 s each on 16 vCPUs (AMD EPYC).", "starts for a second search with the learned potential PET-MAD and D3(BJ), 2 runs (122 atoms): 270 to 447 s each on 8 vCPUs (AMD EPYC).", "searches for saddles and their ends with a learned potential, and not DFT, 2 runs (122 atoms): 25 to 210 s each on one shared H100.", "search for the lowest product with the learned potential PET-MAD and D3(BJ) (122 atoms): 528 s on 16 vCPUs (AMD EPYC).", "single points of a molecule or a capped cluster in HSE06-D3(BJ), ωB97M-V, r²SCAN+rVV10, in a triple-zeta basis, in PySCF, 4 runs (2 to 16 atoms): 13 to 95 s each on 8 vCPUs (AMD EPYC).", "CCSD(T) of a molecule or a capped cluster in a triple-zeta basis, with MP2 in a quadruple-zeta one, in PySCF, 4 runs (2 to 16 atoms): 7 to 175 s each on 8 vCPUs (AMD EPYC).", "search for open lines to the bond with the learned potential PET-MAD and D3(BJ) (122 atoms): 1,223 s on 16 vCPUs (AMD EPYC).", "search for an intact product with the learned potential PET-MAD and D3(BJ) (122 atoms): 587 s on 16 vCPUs (Intel Xeon)."]}